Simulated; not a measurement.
{"title": "A matched pair for the selective deposition of Ru: Ru(EtCp)₂, with no inhibitor, on Ru(0001) and on H-terminated Si₃N₄", "precursor": "Ru(EtCp)₂ [bis(ethylcyclopentadienyl)ruthenium]", "co-reactant": "H₂ [hydrogen]", "series": ["Selective deposition: each precursor, with no inhibitor, on two surfaces. The first is bare Ru(0001), and the second is β-Si₃N₄(0001) with 6.0 Si–H and 6.0 NH per nm²", "Selective deposition: Ru(EtCp)₂ [bis(ethylcyclopentadienyl)ruthenium], with no inhibitor, on two surfaces. The first is bare Ru(0001), and the second is each member in turn"], "method": "Plane-wave PAW DFT, on periodic slabs. Learned potentials quenched any glass and proposed the poses and paths, and r²SCAN+rVV10 refined the lowest, so it gives the structures, bond lengths and charges. The other functionals' energies are single points on those structures, with hybrids only where the slab has a gap. A lower pose or path may exist, and only a few sorts of first reaction were searched.", "known_errors": "Such calculations failed our test of whether they predict a measured selectivity. A kinetic rule, which we fixed beforehand, turned their energies into a call of growth on one surface, on the other, or with no selectivity. It was right for 22 of 50 published cases (44%), where always saying “no selectivity” is right for 25. Of the 25 selective cases it got 6 and had 3 backwards, and it called 9 of the other 25 selective. Where all the functionals agreed it was right for 19 of 38. On 24 further cases it got 11, as does that same guess. This tests the slabs, the energies and that rule together, and says nothing of any one energy's accuracy. The simpler comparisons of rates that are given here weren't tested themselves, and neither they nor the methods' agreement should be read as a forecast of whether or where a film grows. Each surface is one small, ideal patch, which is taken to stay as it is. A rate is that of the most reactive site that was found, however scarce, so a face with few such sites can seem as reactive as one with many. Steps, grain boundaries, dirt, later reactions, the precursor's decomposition in the gas and the growth of nuclei are left out, so a ratio of first steps' rates isn't a film's selectivity. This method's transition states missed our check against measurements: r²SCAN+rVV10 put 18 of 19, mostly of small molecules on silicon and metals, lower against the gas than experiments do, and was off by 0.38 eV on average (76% of their mean size, or 3.7 decades in a rate at 250 °C), and rev-vdW-DF2 by 0.30 eV (59%). A second check judged r²SCAN+rVV10's mean errors by pass marks that we fixed beforehand. Its measurements are mostly of small molecules, and its desorptions mostly of weakly bound ones, near 200 K. The 55 free-energy barriers to desorption from metals were 22% off, mostly too high, which passes, but is no better than guessing one value for all (rev-vdW-DF2 was 30% off, mostly too low, and misses). Without Au and Ag r²SCAN+rVV10's error is 32%, which would miss. The 31 on bare oxides and graphite were 18% off, which passes (rev-vdW-DF2 was 29% off, and misses). The 20 prefactors of desorption were 1.5 decades off, mostly too high, which only just passes, but is no better than guessing one value for all. The 16 free-energy barriers to a first reaction on metals were 26% off, mostly too low, which misses (rev-vdW-DF2 was 26% off, mostly too low, and misses). The 14 free-energy barriers to a layer's decomposition on metals were 51% off, mostly too high, which misses, and is no better than guessing one value for all (rev-vdW-DF2 was 50% off, and misses). The worst was four times too high, in a perfect layer that left its fragments no free site, and 3 more layers gave no value. The 10 chances that a precursor reacts at a collision were 4.2 decades off, too high in 8, which misses, and is no better than guessing one value for all (rev-vdW-DF2 was 4.0 decades off, too high in 8, and misses). About half of those references are our estimates from the dose that saturates a face, whereas the calculation is for its best site. The 12 chances that H₂ or CH₄ reacts at a collision with a metal were 1.6 decades off, too high in 12, which passes (rev-vdW-DF2 was 1.0 decades off, too high in 10, and passes). The 43 full layers' densities were 27% off, which misses. On metals the outcome was right for 42 of 43 molecules that react on heating, and 18 of 27 that leave whole, which misses. Another 5 of its slowest cases hadn't ended. No rate was checked for a precursor of Mo, Ru or Hf, on a native oxide, or for any precursor on a layer.", "definitions": "Energies are electronic ones, in eV, with no zero-point term. A binding energy, a top and a reaction energy count from the surface and the molecule apart, and are negative where they lie lower. A reaction's top is its highest saddle, or what stands in for one, and its products may lie higher still. Its barrier is that top above the whole molecule's bound state, as it's given. No barrier was searched between that state and the gas or a path's start, so the desorption barrier is taken as the binding's size. A reaction's values are those of the site where its path was followed, and its product may lie lower at another. A table of the fastest reaction's rates takes each method's own fastest at each temperature. A star marks what is bound to the surface, and ·H a molecule or ligand that has taken up a hydrogen.", "rates": {"about": "Rates are by transition-state theory, from each named method's energies on r²SCAN+rVV10's structures, with a value for each temperature. The spread is the range of the methods' logarithms. rev-vdW-DF2 and optB88-vdW are close kin, so their agreement shows little. Gases are ideal, with their translation, rigid rotation, symmetry number and spin. Calculated vibrations are r²SCAN+rVV10's harmonic ones, of the whole molecule and of the surface's light atoms that it engages. A small imaginary one counts as real, and any under 50 cm⁻¹ is raised to that. Estimated vibrations come from a rule of ours, which turns a gas's rigid motions into soft vibrations and is fitted to calculated ones, so their prefactors are only typical ones. On 919 calculated states, most of them outside that fit, it misses the free energy's thermal part by 12% on average (about 13-fold in a rate at 280 °C), and by far more with bulky ligands, so it's shifted to match a like calculated state where there is one. Every site is taken to cover 0.2 nm², to match the calculated one, to ignore its neighbours and to trap each molecule that strikes it while it's empty. Desorption follows from that by detailed balance. “At once” marks a constant over kT/h, about 10¹³ s⁻¹, where this theory fails and no spread is given. A reaction's rate is how fast an unreacted site is converted for good, if that were its only reaction. A product can fall back until its by-product leaves, or until a further step uses it up, which is assumed to take a second. Only the time that a site spends unreacted is counted, so a rate can exceed that step's. An H atom that splits off an arriving molecule on a metal is assumed not to return. The rate includes the wait for a molecule, so it can't exceed the collisions, and methods that all reach that limit may still differ on the barrier. Tunnelling, other conformers and a weakly bound molecule's free gliding are left out, so the spread isn't the whole error. These are single steps on an ideal face, and not rates of growth.", "celsius": [150, 250, 350], "pressures_Pa": {"precursor": 10, "co-reactant": 100}}, "surfaces": {"Ru(0001)": {"is": "bare Ru(0001)", "work_function_eV": {"r²SCAN+rVV10": 5.15}}, "H-terminated Si₃N₄": {"is": "β-Si₃N₄(0001) with 6.0 Si–H and 6.0 NH per nm²", "note": "The crystal's own narrow channels run straight through the slab, to its held back.", "slab's_band_edges_from_the_vacuum_eV": {"r²SCAN+rVV10": {"highest_filled": -5.17, "lowest_empty": -0.59}, "HSE06-D3(BJ)": {"highest_filled": -5.73, "lowest_empty": -0.74}}}}, "precursor_on_the_clean_surfaces": {"Ru(0001)": {"cell": "1.01 nm², 64 atoms before the gas, 3×3 k-points and 510 eV", "doubts": ["Some of these results are doubtful; see the notes after them."], "whole_molecule": {"held_by": "3 bonds between its Ru and the face's Ru and 5 bonds between its C and the face's Ru", "shortest_distances_Å": {"its Ru to the face's Ru": 2.56, "its C to the face's Ru": 2.14}, "its_most_stretched_bond": "Ru–C, by 114%", "bader_charge_of_the_bound_molecule_e": -0.38, "binding_energy_eV": {"r²SCAN+rVV10": -3.15, "rev-vdW-DF2": -2.7, "optB88-vdW": -2.62, "spread": "0.53 eV (17%)"}, "vibrations": "calculated", "desorption": {"log10_prefactor_per_second_at_250_C": 18.1, "log10_rate_constant_per_second": {"r²SCAN+rVV10": [-20.3, -13.0, -8.0], "rev-vdW-DF2": [-15.0, -8.6, -4.3], "optB88-vdW": [-14.0, -7.9, -3.7], "spread": [6.3, 5.1, 4.3]}}}, "fastest_reaction_by_r²SCAN+rVV10_at_250_C": {"equation": "Ru(EtCp)₂ → C₁₄H₁₇Ru* + H*, by C–H scission", "doubts": ["Its top is the highest structure on the lowest way through all that DFT's search calculated, and may be no true saddle.", "Some of these results are doubtful; see the notes after them."], "sort": "scission of one of its C–H bonds", "lengths_at_its_top_Å": {"C–H, parting": 1.44}, "bader_charge_of_the_gas's_atoms_at_its_end_e": -0.59, "barrier_eV": {"r²SCAN+rVV10": 0.21, "rev-vdW-DF2": 0.18, "optB88-vdW": 0.22, "spread": "0.04 eV (19%)"}, "reaction_energy_eV": {"r²SCAN+rVV10": -3.94, "rev-vdW-DF2": -3.44, "optB88-vdW": -3.31, "spread": "0.63 eV (16%)"}, "vibrations": "calculated", "log10_prefactor_per_second_at_250_C": 13.0, "notes_on_the_results": {"doubts": ["An approximate top stands in for its transition state, so its rate is rough.", "On its path the molecule comes near its periodic image, so the values include that contact."]}}, "log10_rate_of_the_fastest_reaction_per_site_per_second": {"r²SCAN+rVV10": [4.2, 4.1, 4.1], "rev-vdW-DF2": [4.2, 4.1, 4.1], "optB88-vdW": [4.2, 4.1, 4.1], "spread": [0.0, 0.0, 0.0]}, "other_reactions": [{"equation": "Ru(EtCp)₂ → Ru(EtCp)* + EtCp*", "no_result": "DFT followed it, but its top, its product or its rate was unsound, so its values are left out. As calculated it wasn't clearly faster than those that are given, though it might be."}], "notes_on_the_results": {"doubts": ["The bound molecule comes within 2.3 Å of its periodic image, so its energy includes that contact.", "The bound molecule has a bond far longer than in the gas (Ru–C, by 114%), so it's only loosely called whole. Its binding, and the barriers that count from it, are those of a molecule that has already opened or partly come apart."]}}, "H-terminated Si₃N₄": {"cell": "1.50 nm², 141 atoms before the gas, 1×1 k-points and 510 eV", "whole_molecule": {"held_by": "no bond or hydrogen bond, going by distances", "shortest_distances_Å": {"its C to the face's H": 2.45}, "bader_charge_of_the_bound_molecule_e": -0.01, "binding_energy_eV": {"r²SCAN+rVV10": -0.75, "rev-vdW-DF2": -0.68, "optB88-vdW": -0.93, "HSE06-D3(BJ)": -0.93, "ωB97M-V": -0.89, "spread": "0.25 eV (33%)"}, "vibrations": "calculated", "desorption": {"log10_prefactor_per_second_at_250_C": 17.4, "log10_rate_constant_per_second": {"r²SCAN+rVV10": [9.7, 11.2, 12.2], "rev-vdW-DF2": [10.5, 11.8, 12.7], "optB88-vdW": [7.5, 9.4, 10.7], "HSE06-D3(BJ)": [7.5, 9.4, 10.7], "ωB97M-V": [8.0, 9.9, 11.0], "spread": [3.0, 2.4, 2.0]}}}, "fastest_reaction_by_r²SCAN+rVV10_at_250_C": {"equation": "Si–H* + Ru(EtCp)₂ → Si–Ru(EtCp)* + EtCpH", "sort": "exchange of its EtCp with the face's Si–H", "lengths_at_its_top_Å": {"Si–H, parting": 2.8, "H–C, forming": 1.46, "Ru–Si, forming": 2.4}, "barrier_eV": {"r²SCAN+rVV10": 2.69, "rev-vdW-DF2": 2.58, "optB88-vdW": 2.59, "HSE06-D3(BJ)": 2.86, "ωB97M-V": 3.18, "spread": "0.60 eV (22%)"}, "reaction_energy_with_the_by_product_in_the_gas_eV": {"r²SCAN+rVV10": 1.99, "rev-vdW-DF2": 1.88, "optB88-vdW": 1.71, "HSE06-D3(BJ)": 1.8, "ωB97M-V": 1.99, "spread": "0.28 eV (14%)"}, "desorption_barrier_of_the_by_product_eV": {"r²SCAN+rVV10": 0.53, "rev-vdW-DF2": 0.46, "optB88-vdW": 0.57, "HSE06-D3(BJ)": 0.5, "ωB97M-V": 0.44, "spread": "0.13 eV (25%)"}, "vibrations": "calculated", "log10_prefactor_per_second_at_250_C": 12.6}, "log10_rate_of_the_fastest_reaction_per_site_per_second": {"r²SCAN+rVV10": [-24.4, -19.9, -16.8], "rev-vdW-DF2": [-23.8, -19.5, -16.5], "optB88-vdW": [-21.0, -17.2, -14.5], "HSE06-D3(BJ)": [-24.2, -19.8, -16.7], "ωB97M-V": [-28.6, -23.3, -19.7], "spread": [7.6, 6.1, 5.2]}, "other_reactions": [{"equation": "N–H* + Ru(EtCp)₂ → N–Ru(EtCp)* + EtCpH", "r²SCAN+rVV10": {"reaction_energy_with_the_by_product_in_the_gas_eV": 1.54}}]}}, "co_reactant_on_the_clean_surface": {"Ru(0001)": {"cell": "1.01 nm², 64 atoms before the gas, 3×3 k-points and 510 eV", "doubts": ["Some of these results are doubtful; see the notes after them."], "whole_molecule": {"held_by": "2 bonds between its H and the face's Ru", "shortest_distances_Å": {"its H to the face's Ru": 1.7}, "its_most_stretched_bond": "H–H, by 28%", "bader_charge_of_the_bound_molecule_e": -0.07, "binding_energy_eV": {"r²SCAN+rVV10": -0.68, "rev-vdW-DF2": -0.51, "optB88-vdW": -0.43, "spread": "0.25 eV (37%)"}, "vibrations": "calculated", "desorption": {"log10_prefactor_per_second_at_250_C": 14.7, "log10_rate_constant_per_second": {"r²SCAN+rVV10": [7.1, 8.5, 9.5], "rev-vdW-DF2": [9.1, 10.2, 10.9], "optB88-vdW": [10.1, 11.0, 11.6], "spread": [3.0, 2.5, 2.1]}}}, "fastest_reaction_by_r²SCAN+rVV10_at_250_C": {"equation": "H₂ → H* + H*", "doubts": ["Some of these results are doubtful; see the notes after them."], "sort": "scission of its H–H bond", "lengths_at_its_top_Å": {"H–H, parting": 1.17}, "bader_charge_of_the_gas's_atoms_at_its_end_e": -0.56, "barrier_eV": {"r²SCAN+rVV10": 0.02, "rev-vdW-DF2": 0.03, "optB88-vdW": 0.04, "spread": "0.02 eV"}, "top_eV": {"r²SCAN+rVV10": -0.66, "rev-vdW-DF2": -0.48, "optB88-vdW": -0.38, "spread": "0.28 eV (42%)"}, "reaction_energy_eV": {"r²SCAN+rVV10": -1.38, "rev-vdW-DF2": -1.17, "optB88-vdW": -1.04, "spread": "0.34 eV (25%)"}, "vibrations": "calculated", "notes_on_the_results": {"doubts": ["By r²SCAN+rVV10 at 250 °C its H could return within a second, so its rate holds only if that H is carried off."]}}, "log10_rate_of_the_fastest_reaction_per_site_per_second": {"r²SCAN+rVV10": [6.3, 6.2, 6.2], "rev-vdW-DF2": [6.3, 6.2, 6.2], "optB88-vdW": [6.3, 6.2, 6.2], "spread": [0.0, 0.0, 0.0]}, "notes_on_the_results": {"doubts": ["The bound molecule has a bond far longer than in the gas (H–H, by 28%), so it's only loosely called whole."]}}}, "comparison": {"about": "These are calculated steps on ideal slabs, and no forecast of whether or where a film grows, even where the methods agree. A rule that we built on such steps called 22 of 50 published cases of selective deposition rightly (44%), where always saying “no selectivity” gets 25. What follows comes from the same states as the rates above. The precursor's uptake is how often an empty site gains it for at least a second. Where the bound molecule stays that long, every collision is assumed to count, less any that a calculated saddle before that state turns back. Otherwise it's the collisions times the chance of its likeliest reaction that leaves its central atom there. It has a range where a product can fall back or carry that atom off, or where the whole molecule, if it ignored its neighbours, would fill most sites but leaves within a second, as the further step that uses that state up takes a second or no time. Where r²SCAN+rVV10 has a by-product leave within that second, its calculated exit is the further step, and gives no range.", "log10_of_the_precursor's_uptake_on_Ru(0001)_over_that_on_H-terminated Si₃N₄": {"r²SCAN+rVV10": [28.5, 24.0, 20.9], "rev-vdW-DF2": [28.0, 23.6, 20.6], "optB88-vdW": [25.2, 21.3, 18.6], "spread": [3.3, 2.7, 2.3]}, "at_250_C": "By r²SCAN+rVV10, on Ru(0001) the precursor binds by 3.2 eV and stays, and is assumed to be taken up at every collision, which is an upper limit, as any barrier on its way in is left out. On Ru(0001) its bound state already has a bond far longer than in the gas, and so is partly reacted. On H-terminated Si₃N₄ the precursor is taken up by reacting (Si–H* + Ru(EtCp)₂ → Si–Ru(EtCp)* + EtCpH), at under 10^-10 s⁻¹. Its calculated uptake is at least tenfold faster on Ru(0001) by all 3 methods."}}